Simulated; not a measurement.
{"formula": "Fe", "space_group": "Im-3m", "property": "relaxed structure and ground state", "method": {"name": "vdW-DF3-opt2", "program": "VASP 6.6.1", "in_general": "The crystal is relaxed with density functional theory in VASP, a plane-wave PAW code, using vdW-DF3-opt2, a nonlocal van der Waals functional, with spin. DFT starts from a learned potential's guess (PET-MAD or PET-OMat) where that lies near the starting structure, and from the starting structure too where the guess goes far. A few collinear magnetic orders are tried wherever a moment survives, and the relaxation keeps the starting symmetry unless such an order lowers it. All this is at 0 K, for perfectly ordered crystals, without zero-point energy, spin–orbit coupling or a Hubbard U. VASP gives the energies, forces and stresses, and our own optimiser moves the atoms and the cell, with the stress corrected for the finite cutoff.", "caveats": ["This functional's exchange is a GGA's, which makes a magnetic insulator's gap far too narrow, or closes it. In our test rev-vdW-DF2 gave NiCl₂ 1.0 eV, where HSE06 gave 4.2."]}, "notes": ["This functional's exchange is a GGA's, which makes a magnetic insulator's gap far too narrow, or closes it. In our test rev-vdW-DF2 gave NiCl₂ 1.0 eV, where HSE06 gave 4.2."], "structure": {"cell": {"a": 2.806}, "sites": [["Fe", "2a", 0, 0, 0]], "relaxed_in": "vdW-DF3-opt2", "starting_structure": "a measured one from the Crystallography Open Database", "before_relaxation": {"space_group": "Im-3m", "cell": {"a": 2.865}, "sites": [["Fe", "2a", 0, 0, 0]]}}, "values": {"volume_Å3_per_atom": 11.05, "density_g_per_cm3": 8.39, "formation_energy_eV_per_atom": 0.0, "band_gap_eV": 0.0, "magnetic_order": "ferromagnetic", "net_spin_moment_μB_per_formula_unit": 2.15, "largest_atomic_spin_moment_μB": 2.18}, "measured": ["Measured at 298 K: a = 2.865 Å (Zhang and Guyot, Physics and Chemistry of Minerals, 1999; COD 9006587). The relaxed volume is 6.0% smaller."], "notes_on_the_results": {"notes": ["Relaxed Fe: space group Im-3m, 1 atom in the primitive cell, 11.05 Å³ per atom, 8.39 g/cm³", "Neighbours: Fe has 14 Fe (8 at 2.43 and 6 at 2.81 Å).", "Formation energy: 0.000 eV per atom, from ferromagnetic bcc Fe (space group Im-3m).", "Magnetism: ferromagnetic, with a net moment of 2.15 μB per formula unit (μ₀M = 2.268 T). The moments within atomic spheres, whose radii are about 0.4 of each atom's shortest bond and so grow with it, are Fe 2.18 μB.", "This is the lowest state found from nine collinear starts. On the structure relaxed from parallel spins, rougher runs with fewer k-points give the states these energies in meV per Fe, by the share of Fe–Fe pairs that are opposed: parallel, 0; 1/4 at 2.43 Å and 1/3 at 2.80 Å, +82; half at 2.43 Å and all at 2.80 Å, +171; half at 2.43 Å and 1/3 at 2.80 Å, +180; half at 2.43 Å and 2/3 at 2.80 Å, +207; all at 2.43 Å and none at 2.80 Å (1.2 μB on Fe), +418. One opposed order ends in a cell of another shape, which differs from this one by a strain of up to 21%, and lies 58 meV per Fe above this state. That isn't a coupling of the spins, so the list's differences are counted instead. An order that turns over less often, as with two layers up and two down, or unevenly, as with one spin in four, lies closer to parallel spins, at +63 meV per Fe with the full k-points, but isn't counted as the best other state. The list leaves out the state without moments, which lies at +463.", "Band gap (vdW-DF3-opt2): none, so it is a metal. The density of states at the Fermi level, averaged over about 0.1 eV, is 0.97 per eV per atom. Its spin polarisation is 48%, in favour of the majority spin."]}, "run_times": {"this_calculation": ["VASP, vdW-DF3-opt2 single point, 11 runs (light settings): from 9 s (1 atom, 16×16×16 k-mesh) to 83 s (1 atom, 8×8×8 k-mesh, spin-polarised) on 16 vCPUs, summing to 6.5 min.", "The learned potential PET-OMat, finite-difference Hessian to precondition DFT's relaxation, 8 runs: from 8 s (1 atom) to 12 s (4 atoms) on 4 vCPUs (AMD EPYC), summing to 82 s.", "VASP, vdW-DF3-opt2 relaxation, 8 runs (spin-polarised): from 42 s (1 atom, 16×16×16 k-mesh, 3 steps) to 16 min (4 atoms, 2,592 k-points, 5 steps) on 16 vCPUs, summing to 40 min.", "VASP, vdW-DF3-opt2 single point with band energies (1 atom, 22×22×22 k-mesh, bands at 331 k-points, spin-polarised): 31 s on 16 vCPUs (AMD EPYC).", "Together these used 13 vCPU-hours."]}}